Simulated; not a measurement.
{"formula": "MgMnPdPt", "space_group": "I-4m2", "property": "magnetic moments under pressure", "method": {"name": "r²SCAN, from cells of slightly less and more volume with the shape and atoms relaxed, at 0 K", "program": "dft", "known_error": "In our tests of r²SCAN on three strongly magnetic metals, the net moment's fall with pressure was within 12% of the measured one in two of them, but three times too small in YFe₂, and in 29 crystals whose d ln m/d ln V was 1 or more, another meta-GGA found no magnetic order in half, and typically differed by a factor of two in the rest."}, "notes": ["The values leave out spin–orbit coupling.", "The remaining notes are on the crystal's structure and ground state.", "r²SCAN can give a metal moments that are too large, or that the real one lacks, and can choose the wrong order."], "caution": "The crystal's structure or ground state is in some doubt; see the notes after the results.", "values": {"log_moment_slope_with_log_volume": 0.33, "hydrostatic_bulk_modulus_GPa": 137}, "structure": {"cell": {"a": 4.19, "c": 6.917}, "sites": [["Mg", "2a", 0, 0, 0], ["Mn", "2b", 0, 0, 0.5], ["Pd", "2c", 0, 0.5, 0.25], ["Pt", "2d", 0, 0.5, 0.75]], "relaxed_in": "r²SCAN", "starting_structure": "a calculated one from the Open Quantum Materials Database"}, "ground_state": {"method": "r²SCAN", "program": "dft", "energy_above_hull_meV_per_atom": 24, "magnetic_order": "antiferromagnetic"}, "notes_on_the_results": {"notes": ["With 2% less and more volume (steps of 0.02 in ln V), and the shape and atoms relaxed, in the same magnetic order, the pressure changes by +2.88 and −2.62 GPa, which is a bulk modulus of 137 GPa. Each 1% of volume changes a by 0.34% and c by 0.33%.", "The integral of the spin density's size, which is 1.16 μB per atom, changes by −0.68% when squeezed and by +0.65% when stretched, so d ln m/d ln V is 0.33.", "The remaining notes are on the crystal's structure and ground state.", "The crystal's relaxation began in space group F-43m with 4 atoms in the primitive cell, and didn't keep that symmetry.", "Against the structure on which the magnetic orders were first compared, the lowest one's relaxation strains the crystal by up to 10.2%."]}, "run_times": {"this_property": ["r²SCAN relaxation in a fixed cell, 7 runs (8 atoms, 720 k-points, spin-polarised, 1 step): 8 to 29 s each on 16 vCPUs, summing to 2.1 min."]}}